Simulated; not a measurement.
{"formula": "HfV2Ga4", "space_group": "I4/mmm", "property": "phonon-limited electrical resistivity", "method": {"name": "An attempt at harmonic phonons and their coupling to the electrons by linear response in r²SCAN, without spin–orbit coupling, and then at the Boltzmann equation, whose result our own script scales to the converged plasma energy", "program": "dft", "known_error": "In our tests it gave 0.35 to 1.6 times the measured resistivities of 37 compounds, and typically 0.85 times."}, "caution": "Some of these results are doubtful; see the notes after them.", "values": {"resistivity_300K_microohm_cm": null}, "structure": {"cell": {"a": 6.421, "c": 5.206}, "sites": [["Hf", "2a", 0, 0, 0], ["V", "4d", 0, 0.5, 0.25], ["Ga", "8h", 0.3031, 0.3031, 0]], "relaxed_in": "r²SCAN", "starting_structure": "a calculated one from the Materials Project"}, "ground_state": {"method": "r²SCAN", "program": "dft", "energy_above_hull_meV_per_atom": 0, "magnetic_order": "antiferromagnetic"}, "notes_on_the_results": {"notes": ["No value is given. The ground state has moments, which a run in PBEsol didn't keep, and this calculation is of the crystal without them.", "The run's numbers follow all the same. They may be far off.", "The DFT code relaxed the crystal again in r²SCAN, where its volume is 1.6% smaller. Linear response gave its harmonic phonons and their coupling to the electrons, on a mesh that stands for a supercell 15 Å wide. The electrons' smearing of 0.4 eV, with which the phonons were calculated, can hide a weak charge-density wave. For the sums over the Fermi surface, the phonons and their coupling were interpolated onto a much denser mesh.", "By the Boltzmann equation, phonons give a perfect crystal 40.4 μΩ cm at 300 K, as the inverse of its mean conductivity. It is 40.7 in the plane of a and b, and 39.8 along c.", "Carriers, in r²SCAN: a plasma energy of 2.46 eV, 0.29 states per eV per atom at the Fermi level, and a root mean square speed of 0.35 × 10⁶ m/s. The plasma energy is a root mean square over directions. It is 2.46 in the plane of a and b, and 2.45 along c.", "Scattering: λ = 0.20, and λ_tr = 0.22 with each collision counted by how much it turns the current. Half of λ_tr comes from phonons under 19.7 meV. The lifetime, by Drude's formula, is 20.1 fs.", "In μΩ cm, the resistivity is 1207 λ_tr over the square of the plasma energy in eV, times 0.93 for how fully 300 K excites the phonons, and times 0.98 for the rest: the current favours the states that scatter least, and the bands change within kT of the Fermi level. With only the temperature and the phonons' excitation changed, as in Ziman's formula, it rises by 0.377% per K at 300 K, and falls to 5.42 μΩ cm at 77 K, where that formula errs high. Half of the resistivity at 77 K comes from phonons under 13.1 meV.", "The mean free path, weighted by the current, is 8.20 nm. A square wire 8 nm wide along c, the best of three directions at right angles, would have 69.7 μΩ cm, if its walls scatter every electron diffusely. Wires in other directions may differ: in our two tests on cubic metals, they gave up to 7% more in NiAl, and about twice as much in ReO₃.", "By Drude's formula, the resistivity is scaled from the plasma energy on the Fermi surface's mesh to the converged one. The mean free path isn't scaled, and its change with the mesh isn't given. With an eighth of the points on the mesh for the Fermi surface, the resistivity comes out 3% lower, and changes by up to 4% along single directions, and the wire's differs by under 1%. The full mesh's density of states is within 3% of the converged one. The phonons' own mesh wasn't refined. The phonons were calculated directly at none of the wavevectors that would double the primitive cell, so an instability there could be missed.", "The remaining notes are on the crystal's structure and ground state.", "Only some starts reach its moments, and DFT often gives such a metal moments that the real one lacks, so this one's may not be real."]}, "run_times": {"this_property": ["r²SCAN single point, 2 runs (7 atoms): 7 s (96 k-points) and 15 s (864 k-points) on 4 vCPUs (AMD EPYC).", "r²SCAN relaxation (7 atoms, 7×7×7 k-mesh, 5 steps): 13 s on 4 vCPUs (AMD EPYC).", "r²SCAN DFPT electron–phonon coupling with its ground state, Boltzmann resistivity and Eliashberg equations (7 atoms, 6×6×6 k-mesh, 3×3×3 q-mesh, 16×16×16 fine k- and q-mesh): 6.4 min on 60 vCPUs (Intel Xeon).", "Together these used 6.4 vCPU-hours."]}}